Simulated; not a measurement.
{"formula": "Na3Ir(NO2)6", "space_group": "R-3m", "property": "Seebeck coefficient against doping and temperature", "of": {"carriers": "holes"}, "method": {"name": "Boltzmann equation at a constant relaxation time, on r²SCAN's bands with spin–orbit coupling", "program": "The DFT code and BoltzTraP2 26.3.1", "known_error": "In our only tests with gaps over 1 eV in r²SCAN, on three oxides and TiCoSb, whose gaps reach 2.2 eV, it fell short of all 14 measured coefficients, typically by a third."}, "notes": ["BoltzTraP2 interpolated the bands from 76 k-points that symmetry leaves distinct, and misses further points near the edges by about 1 meV.", "Each mass is that of one parabolic band with as many holes and the same conductivity or Seebeck coefficient.", "The values without an axis are for grains of all orientations side by side.", "While one sign of carrier conducts, the coefficient depends on how the relaxation time changes with energy, and not on its length. The second set of values has scattering in proportion to the density of states, which in doped crystals missed measurements by more, nearly always falling short, and sometimes had the wrong sign.", "Doping only moves the Fermi level in the static crystal's bands, which is crude at 10²¹ per cm³. Phonon drag and polarons are left out, and whether the crystal can be so doped or so heated isn't calculated.", "The remaining notes are on the crystal's structure and ground state.", "In our tests on compounds of Rh, Ir, Pd, Pt or Au with oxygen or a halogen, the gap in r²SCAN was typically 30 to 50% narrower than HSE06's, which may itself be too wide."], "caution": "Some of these results are doubtful; see the notes after them.", "values": {"net_doping_per_cm3": [1e+18, 1e+19, 1e+20, 1e+21], "seebeck_coefficient_microvolt_per_K": {"300 K": [716, 519, 325, 145], "600 K": [781, 582, 384, 185], "900 K": [802, 604, 405, 204]}, "seebeck_coefficient_with_scattering_by_density_of_states_microvolt_per_K": {"300 K": [596, 400, 216, 101], "600 K": [740, 542, 347, 173], "900 K": [789, 590, 393, 200]}, "seebeck_coefficient_by_axis_microvolt_per_K": {"a": {"300 K": [707, 509, 316, 136], "600 K": [775, 576, 378, 181], "900 K": [800, 601, 403, 203]}, "c": {"300 K": [732, 534, 340, 158], "600 K": [789, 590, 392, 191], "900 K": [805, 607, 408, 205]}}, "conductivity_over_relaxation_time_1e18_per_ohm_m_s": {"300 K": [0.0083, 0.083, 0.82, 7.5], "600 K": [0.0064, 0.064, 0.64, 5.9], "900 K": [0.0051, 0.051, 0.51, 4.7]}, "conductivity_over_relaxation_time_by_axis_1e18_per_ohm_m_s": {"a": {"300 K": [0.0077, 0.076, 0.75, 6.6], "600 K": [0.0055, 0.055, 0.55, 5.0], "900 K": [0.0043, 0.043, 0.43, 4.0]}, "c": {"300 K": [0.0096, 0.096, 0.96, 9.4], "600 K": [0.0082, 0.082, 0.82, 7.8], "900 K": [0.0067, 0.067, 0.67, 6.3]}}, "fermi_level_below_the_valence_band_top_eV": {"300 K": [-0.14, -0.08, -0.02, 0.06], "600 K": [-0.35, -0.23, -0.11, 0.02], "900 K": [-0.58, -0.4, -0.22, -0.03]}, "conductivity_mass_in_electron_masses": {"300 K": [3.4, 3.4, 3.4, 3.8], "600 K": [4.4, 4.4, 4.4, 4.8], "900 K": [5.5, 5.5, 5.6, 6.0]}, "seebeck_mass_in_electron_masses": {"300 K": [5.6, 5.6, 5.8, 5.8], "600 K": [4.6, 4.6, 4.6, 4.2], "900 K": [3.6, 3.6, 3.6, 3.3]}, "highest_power_factor_over_relaxation_time_1e10_W_per_m_K2_s": {"300 K": 16, "600 K": 20, "900 K": 20}, "doping_at_that_power_factor_per_cm3": {"300 K": 8e+20, "600 K": 1e+21, "900 K": 1e+21}, "seebeck_coefficient_at_that_power_factor_microvolt_per_K": {"300 K": 166, "600 K": 188, "900 K": 204}, "gap_of_these_bands_eV": 2.95}, "structure": {"cell": {"a": 7.945, "c": 14.698}, "sites": [["Na", "3a", 0, 0, 0], ["Na", "6c", 0, 0, 0.2327], ["Ir", "3b", 0, 0, 0.5], ["N", "18h", 0.1256, 0.8744, 0.5771], ["O", "18h", 0.1243, 0.8757, 0.6608], ["O", "18h", 0.1283, 0.8717, 0.1292]], "relaxed_in": "r²SCAN", "starting_structure": "a calculated one from the Materials Project"}, "ground_state": {"method": "r²SCAN", "program": "dft", "energy_above_hull_meV_per_atom": 72, "magnetic_order": "none"}, "notes_on_the_results": {"notes": ["The bands have a gap of 2.95 eV, against a gap of 3.01 eV without spin–orbit coupling.", "Within 0.3 eV of their top, the valence bands have maxima at the zone-boundary point k = (0, 0, 1.5) (one valley) and at the zone-boundary point k = (0, 0, 1.5) (one valley, 0.12 eV lower). Here k is in the reciprocal axes of the conventional cell. Valleys with a barrier of under 15 meV between them count as one.", "The highest power factor is sought among the dopings of 10¹⁷ to 10²¹ per cm³ that give the coefficient the carriers' own sign, and leave the Fermi level within 0.5 eV of the gap. At 900 K it is still rising at one of those limits."]}, "run_times": {"this_property": ["r²SCAN+SOC single point with band energies, 2 runs (22 atoms, 50 k-points): 33 s (bands at 26 k-points) and 43 s (bands at 74 k-points) on 16 vCPUs (Intel Xeon).", "BoltzTraP2, band interpolation and Boltzmann transport (22 atoms, 15 bands, 76 irreducible k-points): 5 s on 4 vCPUs (Intel Xeon).", "BoltzTraP2, band interpolation and search for valleys (22 atoms, 15 bands, 76 irreducible k-points): 2 s on 4 vCPUs (Intel Xeon).", "Together these used 21 vCPU-minutes."]}}